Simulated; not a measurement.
{"property": "capture of carriers at a defect's level", "host": "β-Si₃N₄", "formula": "Si3N4", "space_group": "P6_3/m", "defect": "B on a site of Si next to Mg on a site of Si", "symbol": "B_Si–Mg_Si", "level": "(+1/0)", "series": ["Capture at the levels of B_Si–Mg_Si in β-Si₃N₄", "Capture at the (+1/0) level of B_Si in β-Si₃N₄, alone and with a neighbouring defect", "Capture at the (+1/0) level of Mg_Si in β-Si₃N₄, alone and with a neighbouring defect"], "method": "Every value is calculated by DFT, and not measured, in our plane-wave PAW DFT code. Each is under its method's name: the screened hybrid HSE06; DD-r²SCAN, which is r²SCAN with a share of 1/ε∞ = 0.248 of unscreened exact exchange; the middle-range hybrid HISS; or plain r²SCAN, whose gap is too narrow. The cell has 168 sites, on r²SCAN's lattice, with one mean-value k-point and smooth cutoffs centred on 480 eV (HSE06 and HISS) and 510 eV (DD-r²SCAN and r²SCAN). Each charge's start came from a search of many sites, shapes and spins in r²SCAN and HSE06, on an earlier build. HSE06 relaxed those starts. To find two states that a downhill path joins, one charge's structure is then given the other charge and relaxed. Each method relaxed both states at those spins, and followed each along the line through the minima, with closed shells kept unpolarised. Lower electronic states were searched for at both minima's structures, and not at the other points. The points take a looser SCF tolerance than the default, which moved a test's energy by under 0.2 meV. Where the carrier leaves its orbital on the defect, the difference of the two curves is extended as a straight line. Levels have Kumagai and Oba's correction (Phys. Rev. B 89, 195205), and count from that method's own band edges. The ions beyond the cell are added, as a second vibration that a point charge displaces, to the relaxation energies, Huang–Rhys factors, light, barriers and cross-sections. Cross-sections follow Alkauskas, Yan and Van de Walle (Phys. Rev. B 90, 075202), on each method's anharmonic curves. All take HSE06's electron–phonon coupling with the bands within 26 meV of the edge, uncorrected for the cell's charge, and a point charge's Sommerfeld factor at HSE06's harmonic mean mass. That analysis is by our own code. There is no spin–orbit coupling, dispersion term, vibrational entropy or narrowing of the gap by vibrations.", "lab_check": {"result": "This kind missed most of the marks that were set before it was compared with measurements. Only its levels passed. The figures are HSE06's, mostly for Si, Ge and GaN, and no gate oxide or silicon nitride was checked.", "levels": "Passed in HSE06 and DD-r²SCAN, and missed in the other two. 55 of 57 were found, and missed by 0.13 eV on average (10% of the gap), and by up to 0.67. DD-r²SCAN's missed by 0.13, HISS's by 0.18 and r²SCAN's by 0.28. Differences within a host missed by 0.14 eV, which is 90% of their mean size, though those over 0.2 eV had the right sign in 93% of pairs. The only three in oxides (Ga₂O₃ and ZnO) were all about 0.4 eV too shallow (34 to 71% of their depth). HSE06's gaps of GaN and AlN are 8% too narrow, and the other hybrids' 5 to 16% too wide. Oxides' gaps may be further off.", "relaxation_energies": "Missed. 20 were too large by 0.17 eV on average (53% of the measured mean), as an offset and not a factor, and the other hybrids' were larger still. In GaN about 0.07 eV of that comes from how the measured ones are defined. Changes within a host were good to 28%, and those over 0.1 eV had the right sign in 96% of pairs. Ten phonon energies were 37% too low, largely as they leave out the ions beyond the cell.", "light": "Missed. All 16 energies were too low, by 0.45 eV on average (17%; DD-r²SCAN's missed by 12% and HISS's by 11%) and by up to 1.3 in ZnO, though changes over 0.2 eV within a host all had the right sign. Ten widths in GaN were within 11% on average, but their order was unreliable.", "cross_sections": "Missed badly. 30 of 44 got a value. The 16 that release under three times their relaxation energy were off by a median factor of 10, and by up to 10⁵. The other 14 were off by a median factor of about 6,000, and by up to 10¹⁰ or more, nearly all too low, as were all 7 at attractive centres.", "barriers": "Missed. The cross-sections' own had a value for only 11, which missed by 0.02 eV on average, or as much as their size. Of the 16 classical barriers on the curves, 8 were under 0.1 eV, and the rest were 0.12 to 2.3 eV. So a high barrier or a small cross-section here doesn't show that the real capture is slow."}, "known_error": "A random sample, of 69 levels of 25 defects, was repeated in HSE06 in a cell about twice as large, at one k-point. In gaps over 2 eV the levels moved by 0.3% of the gap on average, the relaxation energies by 1.5% of their mean and the barriers by 5% of theirs. In narrower gaps those were 1.3%, 7% and 27%, the last mostly in a few cases. Cross-sections typically moved under twofold, but at worst by over 10⁵ (in Ge). By the later, fuller set of those repeats, about one in nine distances between the minima, and one in seven Huang–Rhys factors, moved by 10% or more. Searching 26 crossings in all coordinates changed their barriers by about 20% of their mean, and lowered 5 by over 0.1 eV. In a small cell, VASP's HSE06 repeated 172 sums of the two relaxation energies to 0.3% of their mean in the wider gaps, and to 0.5% in the narrower. In one more it ended in another electronic state, and was 55% higher. A barrier that rests on an extended curve is rough. Searching 61 defects again, with three times the random moves, found a lower state at 7 of their 183 stable charges (4%).", "definitions": "Q is the mass-weighted distance along the straight line from the higher charge's minimum (x = 0) to the lower's (x = 1). A charge's relaxation energy is its energy at the other's structure above its own minimum. Its phonon energy is from the cell's curvature along Q about that minimum, and its Huang–Rhys factor counts the phonons in its relaxation. A barrier on the curves is the least classical energy at which the two states meet, with the carrier at its band's edge. Tunnelling or a crossing off the line can make a real activation energy far lower, and a repulsive centre's field adds to it. Marcus's is (released − λ)²/4λ, for the mean relaxation energy λ, where the two are within twofold. A capture is inverted if it releases more than the final charge's relaxation energy. Light's energies are vertical ones, between the level and that band's edge. They're given where they lie in the gap and both charges keep the carrier on the defect, and don't show that it glows. A width is at half height, for a Gaussian. It takes one vibration along the line for all those in the cell, and so is narrower than they would give wherever soft and stiff ones both take part. A cross-section is for direct capture by many phonons alone, into one final structure, and is the coefficient over √(3kT/m), with the density-of-states mass. It leaves out capture through excited or hydrogen-like states, other vibrations, Auger capture and light, so a real one can be far larger. The carrier is taken to be in its band, though many oxides trap holes by themselves. A host's atom between the sites, with an empty site beside it, has sometimes just swung aside by about 1 Å, with its bonds whole. A small v is a vacancy.", "notes_with_values_in_HSE06_unless_they_name_another_method": ["Some of these results are doubtful; see the notes after them."], "band_gap_eV": {"HSE06": 5.77, "DD-r²SCAN": 6.95, "HISS": 6.62, "r²SCAN": 4.99}, "level_above_valence_band_eV": {"HSE06": 0.18, "DD-r²SCAN": 0.74, "HISS": 0.62, "r²SCAN": -0.09}, "distance_between_the_minima_u½Å": {"HSE06": 1.14, "DD-r²SCAN": 1.18, "HISS": 1.18, "r²SCAN": 0.45}, "longest_move_of_an_atom_Å": {"HSE06": 0.11, "DD-r²SCAN": 0.11, "HISS": 0.11, "r²SCAN": 0.05}, "part_of_each_relaxation_energy_from_ions_beyond_the_cell_eV": 0.21, "states": [{"charge": 1, "net_spin_μB": 2, "structure_in_HSE06": "One B lies 0.67 Å from a 4-fold site of Si, with 3 N at 1.47 to 1.50 Å. One Mg lies on a 4-fold site of Si, with 4 N at 1.91 to 2.02 Å. Those two atoms are 3.59 Å apart. Of the host's other atoms, these have drawn together: N–N from 2.91 to 1.43 Å.", "relaxation_is_a_rough_one_from_an_extended_curve_in": "HSE06, DD-r²SCAN, HISS and r²SCAN", "relaxation_energy_eV": {"HSE06": 0.62, "DD-r²SCAN": 0.78, "HISS": 0.91, "r²SCAN": 0.26}, "phonon_energy_meV": {"HSE06": 53, "DD-r²SCAN": 62, "HISS": 65, "r²SCAN": 44}, "Huang_Rhys_factor": {"HSE06": 9.3, "DD-r²SCAN": 11.0, "HISS": 12.0, "r²SCAN": 2.7}}, {"charge": 0, "net_spin_μB": 1, "structure_in_HSE06": "One B lies 0.68 Å from a 4-fold site of Si, with 3 N at 1.48 to 1.50 Å. One Mg lies on a 4-fold site of Si, with 4 N at 1.90 to 2.06 Å. Those two atoms are 3.67 Å apart. Of the host's other atoms, these have drawn together: N–N from 2.91 to 1.44 Å.", "relaxation_energy_eV": {"HSE06": 0.84, "DD-r²SCAN": 0.97, "HISS": 1.02, "r²SCAN": 0.29}, "phonon_energy_meV": {"HSE06": 65, "DD-r²SCAN": 70, "HISS": 73, "r²SCAN": 59}, "Huang_Rhys_factor": {"HSE06": 11.0, "DD-r²SCAN": 12.0, "HISS": 13.0, "r²SCAN": 3.0}}], "electron_capture": {"reaction": "B_Si–Mg_Si(+1) + e⁻ → B_Si–Mg_Si(0)", "centre": "attractive", "energy_released_eV": {"HSE06": 5.58, "DD-r²SCAN": 6.21, "HISS": 6.0, "r²SCAN": 5.08}, "barrier_rests_on_an_extended_curve_in": "HSE06, DD-r²SCAN, HISS and r²SCAN", "barrier_on_the_curves_eV": {"HSE06": "over 2.5", "DD-r²SCAN": "over 2.5", "HISS": "over 2.5", "r²SCAN": "over 2.5"}, "Marcus's_barrier_eV": {"HSE06": "over 2.5", "DD-r²SCAN": "over 2.5", "HISS": "over 2.5", "r²SCAN": "over 2.5"}, "emitted_light_eV": {"HSE06": 4.75, "DD-r²SCAN": 5.25, "HISS": 4.98, "r²SCAN": 4.79}, "its_width_at_0_K_eV": {"HSE06": 0.63, "DD-r²SCAN": 0.66, "HISS": 0.68, "r²SCAN": 0.43}, "doubts_on_the_cross_section": "In HSE06 the capture releases over three times its relaxation energy, where one vibration gives far too little, and other routes usually take over. An attractive centre often captures much faster through its hydrogen-like states.", "direct_multiphonon_cross_section_at_300_K_cm²": {"HSE06": "under 1e-24", "DD-r²SCAN": "under 1e-24", "HISS": "under 1e-24", "r²SCAN": "under 1e-24"}, "in_HSE06": {"coupling_eV_per_u½Å": 0.0058, "coupling_taken_at": "B_Si–Mg_Si(+1)", "Sommerfeld_factor_at_300_K": 14.0}}, "hole_capture": {"reaction": "B_Si–Mg_Si(0) + h⁺ → B_Si–Mg_Si(+1)", "centre": "neutral", "energy_released_eV": {"HSE06": 0.18, "DD-r²SCAN": 0.74, "HISS": 0.62, "r²SCAN": -0.09}, "barrier_rests_on_an_extended_curve_in": "HSE06, DD-r²SCAN and HISS", "barrier_on_the_curves_eV": {"HSE06": 0.08, "DD-r²SCAN": 0.0, "HISS": 0.03}, "Marcus's_barrier_eV": {"HSE06": 0.1, "DD-r²SCAN": 0.01, "HISS": 0.03, "r²SCAN": 0.12}, "absorbed_light_that_frees_the_carrier_eV": {"HSE06": 1.02, "DD-r²SCAN": 1.7, "HISS": 1.64, "r²SCAN": 0.2}, "doubts_on_the_cross_section": "A value over 4.2e-14 cm² passes what s-wave scattering allows at 300 K, so it only shows that the capture is very fast.", "direct_multiphonon_cross_section_at_300_K_cm²": {"HSE06": 9e-15, "DD-r²SCAN": 1.1e-13, "HISS": 4.8e-14}, "its_range_among_the_hybrids_in_decades": 1.1, "in_HSE06": {"coupling_eV_per_u½Å": 0.18, "coupling_taken_at": "B_Si–Mg_Si(+1)", "Sommerfeld_factor_at_300_K": 1.0, "coefficient_at_300_K_cm³_per_s": 1e-07, "cross_section_cm²": {"150 K": 1.1e-14, "450 K": 9.2e-15}, "its_activation_energy_near_300_K_eV": 0.0}}, "agreement_between_methods": {"the_level_lies": {"in the gap's lower half": "HSE06, DD-r²SCAN and HISS", "outside the gap": "r²SCAN"}, "the_lower_barrier_on_the_curves_is": {"the hole's": "HSE06, DD-r²SCAN, HISS and r²SCAN"}, "the_electron's_capture_is": {"inverted": "HSE06, DD-r²SCAN, HISS and r²SCAN"}, "the_hole's_capture_is": {"not inverted": "HSE06, DD-r²SCAN, HISS and r²SCAN"}, "range_of_λ_among_the_hybrids_as_percent_of_its_mean": 28}, "atoms_in_HSE06": {"orbital_that_takes_the_carrier": "By Löwdin's projections at x = 0.5 and one k-point, which can make like atoms differ, it has 51% on N6 (mostly p) and 6% on N4 (mostly p), and 12% on the half of the atoms that is furthest from the defect.", "bonds_and_near_distances_that_change_most_Å_from_+1_to_0": ["N6–Mg1 1.991 → 1.904", "N6–Si2 1.728 → 1.649", "Si1–N6 1.730 → 1.654", "N7–Mg1 2.019 → 2.065", "Si2–N9 1.745 → 1.778", "N8–Si1 1.724 → 1.754"], "columns": "atom | place at x = 0, in Å from the defect's middle | move to x = 1, in Å | moments at x = 0 and 1, in μB | Bader charges likewise", "nearest_atoms": ["B1 | -1.76 0.37 -0.02 | -0.01 0.01 0.00 | 0.01 0.01 | 2.28 2.28", "Mg1 | 1.76 -0.37 0.02 | 0.08 0.07 -0.02 | 0.04 0.02 | 1.70 1.70", "N1 | -2.56 -0.85 -0.04 | 0.00 -0.01 0.00 | 0.04 0.03 | -2.33 -2.33", "N2 | -1.35 0.99 1.27 | -0.03 0.01 0.01 | 0.01 0.00 | -2.34 -2.34", "N3 | -1.40 1.01 -1.33 | -0.02 0.01 0.00 | 0.01 0.01 | -2.34 -2.34", "N4 | 2.74 -0.80 1.60 | -0.03 -0.07 0.01 | 0.03 0.00 | -2.37 -2.38", "N5 | 2.78 -0.76 -1.59 | -0.01 -0.08 -0.03 | 0.05 0.04 | -2.33 -2.34", "N6 | 1.55 1.61 -0.02 | 0.03 -0.02 0.00 | 0.63 0.00 | -1.80 -2.38", "N7 | 0.22 -1.22 -0.98 | 0.03 0.01 0.01 | 0.63 0.64 | -0.95 -0.93", "Si1 | 1.59 2.44 1.49 | 0.00 -0.04 -0.08 | 0.04 0.00 | 3.19 3.20", "Si2 | 1.58 2.44 -1.53 | 0.00 -0.04 0.08 | 0.04 0.00 | 3.19 3.19", "N8 | 1.60 1.44 2.90 | 0.01 0.00 -0.02 | 0.00 0.00 | -2.39 -2.39", "N9 | 1.58 1.43 -2.95 | 0.01 0.00 0.01 | 0.00 0.00 | -2.39 -2.39"]}, "curves_in_HSE06": {"columns": "x | Q in u½Å | the cell's energy in eV above its own minimum, of B_Si–Mg_Si(+1) | of B_Si–Mg_Si(0). Brackets mark a point that the curve leaves out, as one charge's electrons are changing their state there or before it, and a dash one that wasn't obtained.", "points": ["-2.34 | -2.67 | 2.590 | –", "-1.71 | -1.95 | 1.394 | –", "-1.12 | -1.28 | 0.603 | –", "-0.59 | -0.68 | 0.165 | (1.363)", "0.00 | 0.00 | 0.000 | 0.630", "0.25 | 0.29 | 0.026 | 0.360", "0.50 | 0.57 | 0.094 | 0.162", "0.75 | 0.86 | (0.177) | 0.041", "1.00 | 1.14 | (0.259) | 0.000", "1.46 | 1.67 | (0.483) | 0.147", "1.93 | 2.20 | (0.960) | 0.611", "2.39 | 2.73 | (1.758) | 1.411", "2.87 | 3.28 | – | 2.613"]}, "host_crystal": {"primitive_cell_Å": ["0.0000 0.0000 -2.9061", "3.8027 -6.5865 0.0000", "-7.6055 0.0000 0.0000"], "supercell_matrix": [[0, 2, 1], [0, 1, -1], [-4, -1, 0]], "nearest_image_Å": 13.2, "means_over_directions_in_r²SCAN": {"optical_permittivity": 4.02, "static_permittivity": 7.75, "mean_longitudinal_optical_phonon_meV": 130}, "masses_of_one_band_and_valley_in_HSE06": {"electron": {"density_of_states": 0.71, "harmonic_mean": 0.47}, "hole": {"density_of_states": 1.0, "harmonic_mean": 0.96}}}, "notes_on_the_results": {"notes_with_values_in_HSE06_unless_they_name_another_method": ["In r²SCAN the level lies outside the gap, so one of the two charges would give up its carrier to a band.", "In r²SCAN part of the carrier's orbital lies far from the defect's middle, so its values may depend on the cell's size."]}, "run_times": ["HSE06 relaxation and search for lower electronic states in our DFT code, 3 runs (168 atoms): 20 to 22 s each on one H100.", "HSE06 in our DFT code: both charges' relaxations, the points of both curves, and the searches for lower electronic states (168 atoms): 141 s on one H100.", "HSE06 relaxation of the perfect supercell, and band edges in the primitive cell, in our DFT code (168 atoms): 27 s on one H200.", "HSE06 electron–phonon couplings with the band edges in our DFT code (168 atoms): 73 s on one H100.", "DD-r²SCAN in our DFT code: both charges' relaxations, the points of both curves, and the searches for lower electronic states (168 atoms): 182 s on one H100.", "DD-r²SCAN relaxation of the perfect supercell, and band edges in the primitive cell, in our DFT code (168 atoms): 17 s on one H200.", "HISS in our DFT code: both charges' relaxations, the points of both curves, and the searches for lower electronic states (168 atoms): 241 s on one H100.", "HISS relaxation of the perfect supercell, and band edges in the primitive cell, in our DFT code (168 atoms): 37 s on one H200.", "r²SCAN in our DFT code: both charges' relaxations, the points of both curves, and the searches for lower electronic states (168 atoms): 720 s on 32 vCPUs (AMD EPYC 9755).", "r²SCAN relaxation of the perfect supercell, and band edges in the primitive cell, in our DFT code (168 atoms): 12 s on 32 vCPUs (AMD EPYC)."]}